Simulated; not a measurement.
{"formula": "YbPO4", "space_group": "I4_1/amd", "property": "a calculation that gave no result", "of": "the optical frequencies, with the atoms that move in each", "method": {"name": "lattice dynamics at Γ, starting from the crystal as relaxed in vdW-DF2", "program": "VASP 6.6.1", "in_general": "The harmonic frequencies at the zone centre of the primitive cell are calculated in the ground state's own method and magnetic order, for a metal or an insulator. They leave out the longitudinal shift, anharmonicity and the rest of the zone, so they can't show that a crystal is stable. Against 15 or more crystals' measurements, r²SCAN's and HSE06's highest frequency was typically 2 or 3% off, more if soft. Our DFT code gives the force constants, or VASP the forces on displaced atoms, from which our own scripts take them. The scripts impose the crystal's symmetry and the acoustic sum rule, and find the modes."}, "notes": ["Its times may leave out other runs that it had begun."], "structure": {"origin_choice": 2, "cell": {"a": 7.007, "c": 6.167}, "sites": [["Yb", "4a", 0, 0.75, 0.125], ["P", "4b", 0, 0.25, 0.375], ["O", "16h", 0, 0.0757, 0.2159]], "relaxed_in": "vdW-DF2", "starting_structure": "a measured one from the Crystallography Open Database"}, "notes_on_the_results": {"notes": ["It was stopped before it finished."]}, "run_times": {"this_calculation": ["VASP, vdW-DF2 forces in one displaced cell for Γ phonons, unfinished (12 atoms, 576 k-points, spin-polarised): 4.0 h on 16 vCPUs (AMD EPYC)."]}}